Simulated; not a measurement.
{"formula": "C6H5N2NaO6", "space_group": "C2", "property": "refractive index and optical absorption", "method": {"name": "r²SCAN+rVV10 by independent particles, moved to HSE06's gap, without excitons, local fields, phonons or spin–orbit coupling", "program": "dft", "known_error": "In our tests on 54 crystals with direct gaps over 1.2 eV, it missed the refractive index measured below the gap by 3% on average, while Abbe numbers were about a quarter too high, and absorption near the edge was often only half the measured."}, "notes": ["Local fields would lower the index and the absorption most for light polarised perpendicular to its layers. In our tests on four layered semiconductors, that index less the one within the layers was 0.2 to 0.6 too high, so a large birefringence may be half the real one, and a small one many times too small or of the wrong sign.", "The onsets share the error of HSE06's gap. In our tests on 150 semiconductors to which it gave 1 to 4 eV, HSE06 missed the measured gap by 0.3 eV on average, and was up to about 1 eV too narrow in ionic ones.", "The remaining notes are on the crystal's structure and ground state.", "The gap in r²SCAN+rVV10 is typically 20 to 30% too narrow, by our tests."], "structure": {"cell": {"a": 19.81, "b": 11.339, "c": 3.466, "beta": 94.36}, "sites": [["Na", "2a", 0, -0.0006, 0], ["Na", "2a", 0, 0.4106, 0], ["C", "4c", 0.137, 0.011, 0.6155], ["C", "4c", 0.1598, 0.8918, 0.5487], ["C", "4c", 0.1883, 0.087, 0.7947], ["C", "4c", 0.2265, 0.8572, 0.6204], ["C", "4c", 0.2264, 0.4386, 0.2339], ["C", "4c", 0.2458, 0.5533, 0.1346], ["O", "2b", 0, 0.2633, 0.5], ["O", "2b", 0, 0.554, 0.5], ["O", "4c", 0.0604, 0.8281, 0.2259], ["O", "4c", 0.0769, 0.0466, 0.5423], ["O", "4c", 0.1174, 0.4711, 0.9909], ["O", "4c", 0.1251, 0.6988, 0.5263], ["O", "4c", 0.1395, 0.3082, 0.3037], ["N", "4c", 0.1123, 0.8015, 0.4244], ["N", "4c", 0.1572, 0.404, 0.1733], ["H", "4c", 0.0391, 0.6057, 0.5028], ["H", "4c", 0.0388, 0.2107, 0.5058], ["H", "4c", 0.1717, 0.1743, 0.8698], ["H", "4c", 0.2076, 0.6124, 0.0043], ["H", "4c", 0.2415, 0.7676, 0.5604]], "relaxed_in": "r²SCAN+rVV10", "starting_structure": "a measured one from the Crystallography Open Database"}, "values": {"refractive_index_at_long_wavelengths": 1.93, "electronic_permittivity": 3.73, "refractive_index_at_589_nm": 2.12, "refractive_index_at_589_nm_by_polarisation": {"at 14° from c": 1.58, "along b": 2.08, "at 18° from a": 2.57}, "birefringence_at_long_wavelengths": 0.703, "birefringence_at_589_nm": 0.994, "abbe_number": null, "onset_of_direct_absorption_at_1_per_μm_eV": 2.73, "onset_above_band_gap_eV": 0.18, "onset_of_direct_absorption_at_10_per_μm_eV": 2.73, "direct_absorption_at_589_nm_per_μm": 0, "efficiency_of_an_ideal_solar_cell_0.5_μm_thick_by_direct_absorption_percent": 7.7}, "ground_state": {"method": "r²SCAN+rVV10", "program": "dft", "energy_above_hull_meV_per_atom": 485, "magnetic_order": "none"}, "notes_on_the_results": {"notes": ["Every transition is moved up by 0.72 eV, which makes the least direct gap 2.73 eV, as in HSE06. The band gap in HSE06 is 2.55 eV, and without phonons nothing is absorbed between the two.", "The transition across r²SCAN+rVV10's least direct gap, at Γ, is weak: its Kane energy 2|p|²/m is 0.49 eV, as a mean over polarisations. That is summed over the 2 transitions within about 0.03 eV of the lowest. The first transition at that point whose mean Kane energy is 1 eV or more lies 2.65 eV higher. But absorption is strong just above that gap, so the transition across the least direct gap doesn't describe the edge.", "Some polarisation reaches 1 per μm at 2.73 eV, and at 3.24 eV all of them do, a spread of 0.51 eV. The first polarisation lies at 31° from a and the last at 9° from c, 72° apart.", "Up to 10 eV, the mean ε₂, smoothed, has 7 peaks, of which the lowest in energy and the most prominent are 2.2 at 2.8 eV, 5.5 at 3.4 eV, 3.6 at 5.4 eV and 2.5 at 7.3 eV.", "The mean index rises by 0.2876 from 656 to 486 nm, for an Abbe number of 3.9, which doesn't count, since the crystal absorbs at or near those wavelengths.", "Sunlight (AM1.5G) offers 5.7 mA/cm² above the band gap of 2.55 eV, of which a film 500 nm thick on a mirror, with no reflection at its front, absorbs 3.7 by direct transitions. With only the radiative loss of a perfect absorber with that gap, a film's efficiency would be 7.7%."]}, "run_times": {"this_property": ["HSE06 single point with band energies (40 atoms, 24 k-points, bands at 2 k-points): 91 s on 16 vCPUs (AMD EPYC).", "r²SCAN+rVV10 single point with independent-particle optics, 2 runs (40 atoms, 48 k-points): 29 s (1 k-point for the optics, 52 empty bands) and 4.3 min (96 empty bands) on 16 vCPUs (AMD EPYC).", "Together these used 1.7 vCPU-hours."]}}